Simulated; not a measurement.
{"formula": "Sr2Cu2NpS5", "space_group": "C2/m", "property": "electric field gradients and quadrupole couplings", "method": {"name": "r²SCAN", "program": "dft", "known_error": "In our tests on 74 crystals, none a known magnet or with a U, 83 quadrupole couplings lay typically 10% from the measured ones, but small ones can be far off, and in four salts with nearly degenerate d orbitals Fe's Mössbauer splittings were mostly 1.6 to 3 times too large."}, "notes": ["The gradients are for atoms at rest. Vzz is the tensor's principal value of largest size. A coupling is the size of eQVzz/h, for the isotope's tabulated quadrupole moment Q (Stone, IAEA, INDC(NDS)-0833, 2021). A site's number counts its element's sites in the structure's order.", "Spin–orbit coupling is left out, which can move the gradients at and beside Np. In our tests it moved some heavy elements' by next to nothing, and Bi's in Bi₂Se₃ by over half.", "The gradients are those of the magnetic state, whose order, uneven filling of the orbitals or slight distortion can give a site a gradient or an asymmetry that the structure's symmetry forbids. Where it makes a site's atoms differ, the largest is given. An NQR line leaves out the hyperfine field of that order, which would split it.", "The remaining notes are on the crystal's structure and ground state.", "A partly filled 5f shell has several states in r²SCAN, and a calculation can end in one that is up to 0.1 eV per atom above the lowest, with another gap and another ranking of the magnetic orders.", "The ground state's moments on neptunium are the spins alone, without the orbital moments that spin–orbit coupling brings. The real moments on neptunium, and their order, may be quite different, or they may vanish.", "r²SCAN puts the filled 5f levels of neptunium too high and the empty ones too low, so the real gap may be much wider than r²SCAN's.", "r²SCAN can choose the wrong magnetic order, or give one to a crystal that really has none."], "caution": "The crystal's structure or ground state is in some doubt; see the notes after the results.", "structure": {"cell": {"a": 13.056, "b": 3.983, "c": 9.298, "beta": 116.16}, "sites": [["Sr", "4i", 0.172, 0, 0.6991], ["Cu", "4i", 0.4406, 0, 0.6993], ["Np", "2a", 0, 0, 0], ["S", "2d", 0, 0.5, 0.5], ["S", "4i", 0.1549, 0, 0.3072], ["S", "4i", 0.3848, 0, 0.0707]], "relaxed_in": "r²SCAN", "starting_structure": "a calculated one, made by putting other elements into a structure from the Materials Project or the Crystallography Open Database and relaxing it with the learned potential PET-OMat"}, "values": {"sites": {"Sr": {"Vzz_1e21_V_per_m2": 4.24, "asymmetry": 0.07, "isotope": "87Sr", "quadrupole_coupling_size_MHz": 31.3, "highest_NQR_line_MHz": 5.21}, "Cu": {"Vzz_1e21_V_per_m2": 1.99, "asymmetry": 0.0, "Vzz_axis": "towards a neighbouring S", "isotope": "63Cu", "quadrupole_coupling_size_MHz": 10.6, "highest_NQR_line_MHz": 5.3}, "Np": {"Vzz_1e21_V_per_m2": null}, "S1": {"Vzz_1e21_V_per_m2": 7.26, "asymmetry": 0.18, "isotope": "33S", "quadrupole_coupling_size_MHz": 12.2, "highest_NQR_line_MHz": 6.13}, "S2": {"Vzz_1e21_V_per_m2": 4.84, "asymmetry": 0.62, "isotope": "33S", "quadrupole_coupling_size_MHz": 8.13, "highest_NQR_line_MHz": 4.31}, "S3": {"Vzz_1e21_V_per_m2": 3.66, "asymmetry": 0.02, "isotope": "33S", "quadrupole_coupling_size_MHz": 6.15, "highest_NQR_line_MHz": 3.07}}}, "ground_state": {"method": "r²SCAN", "program": "dft", "energy_above_hull_meV_per_atom": 0, "magnetic_order": "antiferromagnetic", "kind_of_order_is_decided_in_this_method": false}, "notes_on_the_results": {"notes": ["In 10²¹ V/m², Vzz comes out as +12.4 (asymmetry 0.75) at Np. That isn't given as a value, since the f shell may be partly filled, and this calculation can't be relied on for which of its orbitals are filled.", "By Löwdin's projections, Cu's d orbitals hold 9.74 electrons, and dxy + dx²−y² − (dxz + dyz)/2 − dz² is +0.02, with z along the axis of Vzz. These counts move charge from anions to cations, so they compare only between sites with like neighbours, and to about 0.03 electron. A positive imbalance makes Vzz more positive, but uneven p orbitals, which aren't counted, often outweigh it.", "The remaining notes are on the crystal's structure and ground state.", "The magnetic order is undecided, since the lowest states are too close to rank with confidence.", "The gap depends on the order: in r²SCAN and on the same k-points, another state, with a net moment of 3.0 μB per formula unit, has a gap that is 0.08 eV narrower."]}, "run_times": {"this_property": ["r²SCAN single point with electric field gradients (20 atoms, 120 k-points, spin-polarised): 1.8 min on 16 vCPUs (Intel Xeon).", "r²SCAN single point (20 atoms, 120 k-points, spin-polarised): 61 s on 16 vCPUs (Intel Xeon).", "Together these used 45 vCPU-minutes."]}}